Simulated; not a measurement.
{"formula": "CrMnAl", "space_group": "I4mm", "property": "magnetic ground state among collinear orders", "method": {"name": "r²SCAN", "program": "dft", "known_error": "On metals of V to Ni other than oxides and halides in our tests, it told rightly whether a magnet has a net moment or is an antiferromagnet in 82 of 96, made strong magnets' net moments 14% too large on average, and gave moments to 13 of 22 that have no magnetic order. Its competing phases and elements may have used any of our builds. Put on one zero, their energies agreed within 0.13 meV per atom in nine of ten, but about one magnetic run in fifty ended in another state."}, "notes": ["The moments are spins alone, and a site's is that within a sphere whose radius is about 0.4 of its atom's shortest bond.", "r²SCAN puts the magnetic metals Cr, Fe and Co too low in energy beside many of their compounds, so one that has been made can seem unstable, most of all where that element is among its competing phases.", "Plain r²SCAN's moments in the antiferromagnetic metals that we tested were about right where the measured ones are large, but 1 to 2 μB too high where those are about 2 μB or less. Plain r²SCAN also gives moments, small or large, to many metals that have no magnetic order.", "r²SCAN's large moments on Cr or Mn made several metals' volumes over 5% too large in our tests."], "caution": "Some of these results are doubtful; see the notes after them.", "structure": {"cell": {"a": 3.107, "c": 8.731}, "sites": [["Cr", "2a", 0, 0, 0], ["Mn", "2a", 0, 0, 0.3448], ["Al", "2a", 0, 0, 0.6751]], "relaxed_in": "r²SCAN", "starting_structure": "a calculated one from the Alexandria database"}, "values": {"magnetic_order": "antiferromagnetic", "kind_of_order_is_decided_in_this_method": true, "net_moment_μB_per_formula_unit": 0.0, "site_moments_μB": {"Cr": [2.88, -2.88], "Mn": [3.38, -3.38], "Al": [0.1, -0.1]}, "list_of_orders": [{"order": "the ground state's order (spins opposed in all of the Cr–Mn pairs at 2.58 Å and none at 3.01 Å)", "energy_meV_per_magnetic_atom": -496}, {"order": "Cr opposed to Mn (spins opposed in all of the Cr–Mn pairs at 2.58 Å and all at 3.01 Å)", "energy_meV_per_magnetic_atom": -370}, {"order": "spins opposed in half of the Cr–Mn pairs at 2.58 Å and all at 3.01 Å", "energy_meV_per_magnetic_atom": -344}, {"order": "spins opposed in half of the Cr–Mn pairs at 2.58 Å and none at 3.01 Å", "energy_meV_per_magnetic_atom": -231}, {"order": "parallel spins", "energy_meV_per_magnetic_atom": 0}]}, "ground_state": {"method": "r²SCAN", "program": "dft", "energy_above_hull_meV_per_atom": 63}, "notes_on_the_results": {"notes": ["By their coarse meshes of k-points, the list's energies can be several meV off.", "In a separate calculation of its elastic constants at 0 K, a strain lowered the structure's energy, so it came out mechanically unstable. These values are for it undistorted.", "Spins are opposed in all of the Cr–Mn pairs at 2.58 Å and in none at 3.01 Å. The spins form alternating (100) layers, 1.6 Å apart.", "This is the lowest state found from 21 collinear starts. The list's distances and energies, per Cr or Mn atom, are from rougher runs with fewer k-points, on one structure close to the final one. With the two compared states relaxed and with the full k-points, this state lies 101 meV per Cr or Mn atom below the state that parallel spins led to. Some spins of a parallel start turned over by themselves, so there is no relaxed parallel state to compare with. The list leaves out further states, from −37 up."]}}